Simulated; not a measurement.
{"formula": "LiMnNpO6", "space_group": "P4_2nm", "property": "relaxed structure and formation energy", "method": {"name": "r²SCAN", "program": "dft", "known_error": "On compounds of Pa to Cm in our tests, with or without rVV10, it missed over 50 measured formation enthalpies by 0.07 to 0.08 eV per atom and 147 volumes by 2.2% on average."}, "notes": ["A learned potential took the relaxation's first steps, and DFT finished it. No distortion of lower symmetry was looked for, except any that an order of spins or orbitals brings, so the crystal may be unstable against one.", "The values with spin–orbit coupling rest on a further run, with no atom moved and the spins started along c. All the others leave it out. With Pa to Cm we haven't tested the coupling's effect on the formation energy against measurement, and it can differ much between functionals and between programs.", "The hull is built from a list of measured and predicted phases of these elements, in the same method. Most of those were relaxed by a learned potential and then loosely by DFT, which in a few left the potential's cell as it was.", "In our tests the cohesive energies of 22 transition metals missed by 0.4 eV per atom on average, and a compound carries its elements' errors in proportion.", "In our tests the cohesive energies of Th to Cm missed by up to 1 eV per atom.", "A label such as O1 counts that element's sites, in the structure's order.", "Our list of phases has no other structure of this formula, so none was compared.", "Neptunium has no stable isotope, so this crystal is radioactive.", "With spin–orbit coupling a gap in r²SCAN is usually too narrow, so it needn't be nearer the real one than the gap without.", "r²SCAN can choose the wrong magnetic order, or give one to a crystal that really has none."], "caution": "Some of these results are doubtful; see the notes after them.", "values": {"formation_energy_eV_per_atom": -2.319, "energy_above_hull_meV_per_atom": 99, "cohesive_energy_eV_per_atom": 5.23, "band_gap_eV": 1.05, "gap_is_direct": false, "least_direct_gap_eV": 1.11, "density_g_per_cm3": 6.68, "volume_Å3_per_atom": 10.91, "magnetic_order": "antiferromagnetic", "kind_of_order_is_decided_in_this_method": true, "net_moment_μB_per_formula_unit": 0.0, "formation_energy_with_spin_orbit_eV_per_atom": -2.365, "band_gap_with_spin_orbit_eV": 0.86, "dimensions_of_bonding": 3, "is_polar": true, "nearest_neighbours_Å": {"Mn–O": 1.86, "Np–O": 2.0, "Li–O": 2.03}, "neighbours": {"Li": "6 O (2 at 2.03, 2 at 2.09 and 2 at 2.10 Å) [LiO₆ octahedron, angles 77 to 100°]", "Mn": "6 O (2 at 1.86, 2 at 1.90 and 2 at 1.92 Å) [MnO₆ octahedron, angles 79 to 97°]", "Np": "6 O (4 at 2.00 and 2 at 2.03 Å) [NpO₆ octahedron, angles 74 to 99°]", "O1": "1 Mn at 1.90 Å, 1 Np at 2.00 Å and 1 Li at 2.09 Å", "O2": "1 Mn at 1.86 Å, 1 Np at 2.03 Å and 1 Li at 2.03 Å", "O3": "1 Mn at 1.92 Å, 1 Np at 2.00 Å and 1 Li at 2.10 Å"}, "shortest_distances_of_other_pairs_Å": {"Li–Mn": 2.95, "Li–Np": 3.03, "Mn–Np": 3.06}, "lowest_mixture_of_other_formulas": [{"formula": "Li4Mn5O12", "space_group": "C2/c", "share_of_atoms": 0.467, "formation_energy_eV_per_atom": -2.17, "structure_is_from": "the Materials Project"}, {"formula": "NpO3", "space_group": "I4/mcm", "share_of_atoms": 0.4, "formation_energy_eV_per_atom": -2.971, "structure_is_by_analogy": true}, {"formula": "Li2NpO4", "space_group": "Pnma", "share_of_atoms": 0.078, "formation_energy_eV_per_atom": -2.779, "structure_is_by_analogy": true}, {"formula": "O2", "space_group": "C2/m", "share_of_atoms": 0.056, "formation_energy_eV_per_atom": -0.028, "structure_is_from": "the Materials Project"}], "energy_above_that_mixture_meV_per_atom": 99}, "structure": {"cell": {"a": 4.659, "c": 9.045}, "sites": [["Li", "2a", 0, 0, 0], ["Mn", "2a", 0, 0, 0.3266], ["Np", "2a", 0, 0, 0.6645], ["O", "4c", 0.1839, 0.1839, 0.4882], ["O", "4c", 0.1927, 0.1927, 0.1757], ["O", "4c", 0.2092, 0.2092, 0.8247]], "relaxed_in": "r²SCAN", "before_relaxation": {"source": "a calculated one from the Alexandria database", "space_group": "P4_2nm", "cell": {"a": 4.732, "c": 9.21}, "sites": [["Li", "2a", 0, 0, 0], ["Mn", "2a", 0, 0, 0.3273], ["Np", "2a", 0, 0, 0.6651], ["O", "4c", 0.1831, 0.1831, 0.4911], ["O", "4c", 0.195, 0.195, 0.1759], ["O", "4c", 0.2065, 0.2065, 0.8239]]}}, "notes_on_the_results": {"notes": ["Through its 6 O, Li shares edges with 1 Mn and 1 Np, and corners with 4 Mn and 4 Np. Through its 6 O, Mn shares edges with 1 Li and 1 Np, and corners with 4 Li and 4 Np. Through its 6 O, Np shares edges with 1 Li and 1 Mn, and corners with 4 Li and 4 Mn.", "The formation energy is relative to bcc Li, antiferromagnetic δ-Mn (lower in r²SCAN than its usual form), α-Np and O₂ molecules.", "The band gap is indirect, from Γ to M. The least direct gap lies at a point near k = (0.1, 0.1, 0). Here k is in the reciprocal axes of the conventional cell.", "Without a U, the gap in r²SCAN of a compound with moments on an open d shell can be several times too narrow."]}, "run_times": {"relaxation_and_ground_state": ["The learned potential PET-OMat, first guess at the structure, which DFT may not use (18 atoms): 7 s on 4 vCPUs (AMD EPYC).", "r²SCAN single point, 12 runs: from 9 s (18 atoms, 36 k-points, light settings) to 2.1 min (36 atoms, 18 k-points, spin-polarised, light settings) on 4 vCPUs, summing to 13 min.", "r²SCAN single point, 3 runs (spin-polarised): from 26 s (36 atoms, 32 k-points, light settings) to 40 s (18 atoms, 192 k-points) on 16 vCPUs (Intel Xeon), summing to 98 s.", "r²SCAN relaxation (18 atoms, 75 k-points, spin-polarised, 6 steps): 75 s on 16 vCPUs (Intel Xeon).", "r²SCAN single point with band energies, 3 runs (18 atoms, 192 k-points, spin-polarised): from 31 s (bands at 86 k-points) to 54 s (bands at 38 k-points) on 16 vCPUs, summing to 2.2 min.", "r²SCAN single point with band energies (18 atoms, 36 k-points, bands at 18 k-points, spin-polarised): 83 s on 4 vCPUs (Intel Xeon).", "r²SCAN+SOC single point with band energies, 2 runs (18 atoms, 36 k-points): 67 s (bands at 18 k-points) and 9.3 min (with a search for the band edges over many further k-points) on 16 vCPUs (Intel Xeon).", "Together these used 5.1 vCPU-hours."]}}